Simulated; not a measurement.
{"formula": "NaYGe2Br8", "space_group": "P-1", "property": "spin–orbit splittings at the band edges", "method": {"name": "r²SCAN with spin–orbit coupling", "program": "dft", "known_error": "In our tests on 11 semiconductors with no atom heavier than tellurium, r²SCAN's split-off energies were typically 5% under the measured ones (in Carrier and Wei, arXiv:cond-mat/0403409), while its gaps are usually too narrow, and its spin splittings have had only one test against measurement (Sakano et al., arXiv:1205.3005)."}, "notes": ["The bands, and so the gap, were made self-consistent with spin–orbit coupling, with no atom moved.", "The crystal has an inversion, which with time reversal keeps every level twofold, so no band's spins are split.", "Coordinates of k are in the reciprocal axes of the conventional cell.", "The remaining notes are on the crystal's structure and ground state.", "The gap of a halide in r²SCAN+rVV10 is typically 25 to 35% too narrow, by our tests."], "structure": {"cell": {"a": 6.395, "b": 6.92, "c": 8.342, "alpha": 88.97, "beta": 90.01, "gamma": 88.55}, "sites": [["Na", "1a", 0, 0, 0], ["Y", "1b", 0, 0, 0.5], ["Ge", "2i", 0.4781, 0.473, 0.2411], ["Br", "2i", 0.2369, 0.829, 0.2594], ["Br", "2i", 0.2401, 0.3344, 0.4804], ["Br", "2i", 0.2654, 0.8595, 0.745], ["Br", "2i", 0.2604, 0.3511, 0.0163]], "relaxed_in": "r²SCAN+rVV10", "starting_structure": "a calculated one from the Alexandria database"}, "values": {"r²SCAN_gap_without_the_coupling_eV": 3.0, "r²SCAN_gap_with_the_coupling_eV": 2.98, "valence_top_at": "zone-boundary point k = (0.5, 0, −0.5)", "conduction_bottom_at": "zone-boundary point k = (0.5, 0, −0.5)", "valence_spin_splitting_meV": 0, "valence_spin_splitting_coefficient_α_eV_Å": 0, "conduction_spin_splitting_meV": 0, "conduction_spin_splitting_coefficient_α_eV_Å": 0}, "ground_state": {"method": "r²SCAN+rVV10", "program": "dft", "energy_above_hull_meV_per_atom": 31, "magnetic_order": "none"}, "notes_on_the_results": {"notes": ["Without the coupling, neither edge is a threefold level that lies clear of the other bands, so no split-off energy is given."]}, "run_times": {"this_property": ["r²SCAN single point (12 atoms, 36 k-points): 15 s on 4 vCPUs (Intel Xeon).", "r²SCAN single point (12 atoms, 108 k-points): 7 s on 16 vCPUs (Intel Xeon).", "r²SCAN single point with band energies, 3 runs (12 atoms, 36 k-points): from 7 s (bands at 31 k-points) to 15 s (bands at 104 k-points) on 16 vCPUs (Intel Xeon), summing to 35 s.", "r²SCAN+SOC single point with band energies (12 atoms, 36 k-points, with a search for the band edges over many further k-points): 33 s on 16 vCPUs (Intel Xeon).", "Together these used 21 vCPU-minutes."]}}